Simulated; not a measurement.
{"formula": "Mn2TiF8", "space_group": "C2/m", "property": "band gap", "method": {"name": "HSE06, without phonons or spin–orbit coupling", "program": "dft", "known_error": "In our tests on 44 magnetic insulators of 3d metals, HSE06 missed the measured gap, mostly an edge of absorption, by 0.7 eV on average, and was usually too wide."}, "notes": ["Whether the gap is direct is judged in the zone of the magnetic cell, which is twice as large as the crystal's primitive cell and folds its bands.", "Excitations within a partly filled d shell can absorb light far below this gap.", "The remaining notes are on the crystal's structure and ground state.", "r²SCAN+U can choose the wrong magnetic order, or give one to a crystal that really has none."], "values": {"band_gap_eV": 3.69, "gap_type": "indirect", "least_direct_gap_eV": 3.72, "sizes_of_the_largest_moments_within_atomic_spheres_μB": {"Mn": 4.26}}, "structure": {"cell": {"a": 9.044, "b": 6.912, "c": 4.392, "beta": 104.69}, "sites": [["Mn", "4i", 0.3549, 0, 0.666], ["Ti", "2a", 0, 0, 0], ["F", "4i", 0.137, 0, 0.751], ["F", "4i", 0.4063, 0, 0.214], ["F", "8j", 0.1225, 0.1927, 0.247]], "relaxed_in": "r²SCAN+U (U = 1.7 eV on Mn and 1.4 eV on Ti)", "starting_structure": "a calculated one from the Alexandria database"}, "ground_state": {"method": "r²SCAN+U", "program": "dft", "energy_above_hull_meV_per_atom": 42, "band_gap_eV": 2.54, "magnetic_order": "antiferromagnetic"}, "run_times": {"this_property": ["HSE06 single point with band energies (22 atoms, 36 k-points, bands at 5 k-points, spin-polarised): 52 s on 16 vCPUs (AMD EPYC)."]}}